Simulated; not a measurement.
{"material": "amorphous HfAl₂O₅", "defect": "Ba in place of Al", "method": "These results are calculated by density functional theory, in the hybrid HSE06 unless a key names another functional. The film is modelled by 6 periodic cells, with no surface, which were chosen from 8 for a low energy and a wide gap. First the learned potential PET-MAD-S 1.6 quenched them from the melt at about 70 K/ps, with springs to keep hot anions from pairing. r²SCAN then aged each by keeping whichever of over 100 local disturbances lowered it, and r²SCAN+rVV10 relaxed it to zero stress. Plain r²SCAN then relaxed its atoms once more. Each site is a random Al atom of a cell. The film only relaxes about the defect, and isn't melted or annealed with it, so an impurity that was there during growth may be bonded otherwise. Our plane-wave PAW DFT code relaxed each charge at fixed volume and spin, first in r²SCAN (500 eV) from distorted starts and from the neighbouring charges' structures, and then in HSE06 (450 eV) from the best of those, at the k-point (¼, ¼, ¼), with Γ too for the band edges. Spin–orbit coupling and zero-point motion are left out. Charged cells have Kumagai and Oba's correction, and vertical levels that of Gake et al., both in our own code, with the film's dielectric constants from perturbation theory in r²SCAN, at Γ in one to three of its cells.", "known_error": "In our tests, mostly on vacancies, H and main-group guests in oxides and nitrides, a site's thermodynamic level in HSE06 moved by 0.05 eV in VASP at the same structures (root mean square), by 0.2 in a cell four times as large, and by 0.2 with 60% more starts, which moved a mean of six sites by 0.1. Most hardly moved, and a few by 1 eV or more. Those starts moved HSE06's vertical levels by 0.4 eV, and formation energies in both HSE06 and r²SCAN by 0.2, apart from two sites in Si₃N₄. Where we compared them, HSE06's gaps of such cells lay from about 1.5 eV under measured ones (SiO₂ and AlN) to about 1 over (Nb₂O₅), so whether a level near an edge is in a real film's gap isn't settled.", "check_against_measurements": "In HSE06, eleven vertical levels in amorphous oxides were 0.9 eV from measured absorption, photoemission and detrapping energies (root mean square), which misses our bar of 0.6, though an absorption also has the attraction that these leave out. The error in a change was 1.2 eV, against 2.1 for predicting none. HSE06's thermodynamic levels in two silicate glasses failed against redox potentials in melts: under 80% of pairs were in order, and changes were worse than predicting none. A melt compensates each charge and these cells don't, and the errors follow the defect's charge, by about 1 eV for each unit.", "definitions": "A level is the Fermi level at which two relaxed charges are equal in energy, whatever barrier lies between them. A vertical level keeps the atoms of its first charge, and has no attraction between electron and hole. Each method's edges are its own highest filled and lowest empty levels of the same cell with nothing added. They can be tail states, and they and the film's own traps can lie on the miscoordinated atoms that a fast quench leaves. U is the level at which a charge gains an electron less that at which it loses one. It is given only at sites where every carrier is on or beside the defect, and the spin on the Ba changes in both steps with no bond between anions made or broken, so its mean needn't be the difference of the mean levels. A carrier counts as spread if under about half of it lies in a sphere of 15 atoms' volume. So small a cell can't hold a shallow, hydrogen-like state. A state with no unpaired electron is spin-restricted. Each method has its own state of each charge, which is the lowest that it found, except that one with a spread carrier has to be 0.7 eV lower to count, and one with a carrier trapped elsewhere 0.5 eV. Charges that weren't tried can be lower, as the film itself can trap further carriers. A bond is any contact within 0.45 Å of the covalent radii's sum that no third atom bridges at over 80°. Formation energies have the Fermi level at the method's own valence edge, and exchange atoms with bcc Ba and fcc Al. They leave out what the glass itself gained, where undoing the defect shows a gain. If the Ba held all the change, its formal valence would be the charge plus 3. An atom's spin or share is that in its Voronoi cell.", "charges_tried": ["0", "−1"], "site": "6 of 6", "place_angstrom": [5.47, 5.59, 3.84], "bonds_of_the_Al_that_was_there_in_r2scan": "O at 1.82, O at 1.83, O at 1.83, O at 1.85, O at 1.87 Å", "the_host_cells_atoms_by_number_of_bonds_in_r2scan": {"Al": {"4": 12, "5": 16}, "Hf": {"5": 1, "6": 6, "7": 6, "8": 1}, "O": {"2": 1, "3": 59, "4": 10}}, "structure_before_relaxing_made_from_the_r2scan_host": {"lattice_angstrom": [[10.791, 0.1, -0.042], [0.098, 10.955, 0.252], [-0.041, 0.252, 10.757]], "positions_angstrom": {"Al1": [6.26, 1.24, 0.0], "Al2": [2.2, 8.17, 2.0], "Al3": [8.25, 2.68, 8.55], "Al4": [1.73, 4.39, 8.65], "Al5": [5.03, 7.85, 1.93], "Al6": [6.22, 3.87, 6.17], "Al7": [8.32, 8.06, 10.44], "Al8": [5.21, 2.36, 2.54], "Al9": [2.79, 6.66, 9.93], "Al10": [5.79, 10.55, 2.61], "Al11": [7.37, 8.32, 4.0], "Al12": [9.44, 3.88, 0.47], "Al13": [7.8, 1.38, 5.52], "Al14": [8.97, 5.98, 2.09], "Al15": [10.79, 7.15, 8.44], "Al16": [3.87, 10.4, 11.01], "Al17": [1.21, 5.73, 1.28], "Al18": [8.58, 11.52, 2.58], "Al19": [5.78, 8.23, 9.68], "Al20": [8.44, 5.61, 4.8], "Al21": [10.71, 4.69, 6.47], "Al22": [3.26, 4.06, 3.18], "Al23": [4.01, 8.1, 4.74], "Al24": [6.09, 8.08, 6.47], "Al25": [4.8, 5.66, 8.22], "Al26": [1.66, 9.48, 9.8], "Al27": [0.92, 7.46, 5.62], "Hf28": [10.23, 8.89, 2.64], "Hf29": [9.37, 9.44, 5.95], "Hf30": [7.17, 10.64, 8.34], "Hf31": [10.33, 0.57, 7.71], "Hf32": [10.05, 2.88, 3.55], "Hf33": [2.32, 0.38, 2.7], "Hf34": [3.43, 1.25, 8.37], "Hf35": [2.83, 5.14, 5.9], "Hf36": [5.97, 4.76, 0.58], "Hf37": [10.67, 1.09, 0.13], "Hf38": [4.91, 0.54, 5.57], "Hf39": [1.71, 1.91, 5.59], "Hf40": [2.41, 3.09, 0.57], "Hf41": [7.77, 5.65, 8.47], "O42": [0.86, 5.72, 5.5], "O43": [2.72, 6.77, 0.94], "O44": [7.21, 1.45, 9.35], "O45": [5.57, 7.2, 4.8], "O46": [9.09, 5.53, 6.43], "O47": [10.81, 8.14, 6.98], "O48": [5.6, 0.9, 3.52], "O49": [2.68, 7.49, 5.71], "O50": [5.9, 4.79, 9.34], "O51": [7.29, 10.73, 6.12], "O52": [8.58, 4.13, 9.64], "O53": [1.34, 9.62, 2.91], "O54": [8.56, 1.6, 7.09], "O55": [5.67, 6.25, 2.12], "O56": [6.11, 2.66, 1.03], "O57": [10.48, 11.08, 5.95], "O58": [9.45, 4.78, 3.56], "O59": [13.15, 9.38, 0.61], "O60": [-0.23, 8.3, 4.61], "O61": [5.24, 0.49, 7.6], "O62": [3.12, 10.33, 9.27], "O63": [6.23, 6.52, 7.42], "O64": [3.43, 2.3, 2.33], "O65": [1.74, 5.21, 10.32], "O66": [4.63, 0.95, 10.21], "O67": [6.18, 8.89, 2.85], "O68": [10.48, 3.11, 5.49], "O69": [4.88, 9.38, 5.66], "O70": [2.99, 0.43, 4.6], "O71": [7.94, 4.74, 1.31], "O72": [0.72, 7.22, 2.28], "O73": [6.04, 8.93, 8.05], "O74": [3.65, 8.19, 3.02], "O75": [0.9, 1.64, 3.52], "O76": [6.84, 4.92, 4.86], "O77": [8.54, 1.55, 3.9], "O78": [2.66, 2.94, 9.29], "O79": [6.27, 2.23, 5.59], "O80": [9.27, 2.2, 1.54], "O81": [0.21, 5.32, 8.19], "O82": [8.55, 9.76, 3.69], "O83": [9.18, 7.19, 9.13], "O84": [7.08, 11.22, 1.61], "O85": [5.12, 3.91, 3.25], "O86": [10.29, 5.37, 1.04], "O87": [3.62, 1.88, 6.47], "O88": [7.38, 3.86, 7.48], "O89": [9.89, 10.69, 1.68], "O90": [5.02, 8.71, 0.38], "O91": [1.57, 3.71, 6.96], "O92": [3.66, 5.63, 4.08], "O93": [1.4, 7.78, 9.37], "O94": [8.26, 6.88, 3.54], "O95": [2.59, 3.49, 4.71], "O96": [9.1, 9.95, 7.92], "O97": [0.3, 10.55, 9.79], "O98": [7.71, 8.2, 5.74], "O99": [4.42, 7.06, 9.39], "O100": [9.05, 7.74, 1.29], "O101": [0.27, 3.23, 10.95], "O102": [1.8, 1.01, 0.75], "O103": [1.81, 4.34, 2.19], "O104": [6.94, 6.92, 10.24], "O105": [2.96, 5.63, 8.12], "O106": [7.37, 9.47, 10.03], "O107": [9.83, 1.94, 9.12], "O108": [1.49, 0.99, 7.46], "O109": [4.17, 10.64, 2.01], "O110": [4.07, 4.28, 0.65], "O111": [4.7, 4.6, 6.67], "Ba112": [5.47, 5.59, 3.84]}}, "gap_in_hse06_ev": 5.51, "gap_in_r2scan_ev": 4.44, "levels": [{"charges": "0/−1", "above_valence_edge_in_hse06_ev": 1.13, "below_conduction_edge_in_hse06_ev": 4.37, "above_valence_edge_in_r2scan_ev": 0.44, "notes_on_hse06": ["Here the spin changes on the atoms beside the Ba, and hardly on the Ba itself."]}], "vertical_levels": [{"from_charge": "0", "to_charge": "−1", "above_valence_edge_in_hse06_ev": 2.71, "below_conduction_edge_in_hse06_ev": 2.8}], "states_in_hse06": [{"charge": "0", "unpaired_electrons": 1, "carriers": "on or beside the defect", "lowest_of_the_charges_tried_at_fermi_levels": "below 1.13 eV", "formation_energy_in_r2scan_ev": 4.75, "bonds_of_the_added_Ba": "O at 2.43, O at 2.51, O at 2.51, O at 2.54, O at 2.57, O at 2.79, O at 2.94, O at 3.03, O at 3.06 Å", "atoms_with_most_spin": [{"atom": "O92", "spin": 0.63, "from_the_added_atom_angstrom": 2.5, "bonds": "Al at 1.90, Hf at 2.07, Ba at 2.51 Å"}, {"atom": "O42", "spin": 0.3, "from_the_added_atom_angstrom": 4.5, "bonds": "Al at 1.81, Al at 1.86, Hf at 2.32 Å"}], "other_minima": [{"uncorrected_energy_over_this_in_hse06_ev": 0.44, "unpaired_electrons": 1, "carriers": "some trapped elsewhere in the film"}], "unpaired_electrons_tried_in_either_method": [1], "starts": {"HSE06": 4, "r²SCAN": 10}, "largest_force_ev_per_angstrom": 0.02, "relaxed_positions_of_atoms_that_moved_over_0.15_angstrom": {"Al5": [5.21, 8.19, 1.8], "Al6": [6.54, 3.82, 6.17], "Al8": [4.95, 2.72, 2.36], "Al9": [2.84, 6.75, 10.12], "Al10": [5.69, 10.76, 2.93], "Al11": [7.35, 8.42, 4.14], "Al13": [8.09, 1.33, 5.52], "Al18": [8.49, 11.88, 2.49], "Al20": [8.62, 5.68, 4.78], "Al22": [2.77, 3.79, 3.25], "Al23": [4.1, 8.78, 4.67], "Al24": [6.42, 7.93, 6.65], "Al27": [1.21, 7.54, 5.65], "Hf30": [7.09, 10.73, 8.17], "Hf31": [10.24, 0.4, 8.02], "Hf32": [10.32, 3.06, 3.53], "Hf35": [2.99, 4.26, 6.0], "Hf36": [6.07, 4.91, 0.54], "Hf37": [10.67, 1.01, 0.38], "Hf38": [4.69, 1.28, 5.25], "Hf39": [1.21, 1.64, 5.86], "Hf40": [2.23, 2.96, 0.47], "Hf41": [7.95, 5.65, 8.48], "O42": [1.22, 5.73, 5.7], "O43": [2.67, 6.65, 1.09], "O44": [7.03, 1.44, 9.29], "O45": [5.66, 8.0, 5.1], "O46": [9.25, 5.65, 6.42], "O47": [11.02, 8.19, 7.02], "O48": [5.62, 1.45, 3.34], "O49": [2.77, 8.23, 5.55], "O51": [7.62, 10.63, 6.1], "O54": [8.56, 1.47, 7.26], "O55": [5.77, 6.61, 1.54], "O56": [5.93, 2.77, 0.85], "O57": [10.58, 11.21, 6.12], "O58": [9.66, 4.97, 3.46], "O59": [13.26, 9.24, 0.66], "O60": [-0.09, 8.23, 4.65], "O61": [5.06, 0.59, 7.24], "O63": [6.34, 6.39, 7.43], "O64": [3.21, 2.27, 2.2], "O65": [2.06, 5.14, 10.27], "O67": [6.33, 9.07, 2.83], "O68": [10.19, 3.09, 5.54], "O69": [4.81, 10.39, 4.59], "O70": [2.49, 0.68, 4.6], "O73": [5.91, 8.98, 7.93], "O74": [3.82, 8.16, 2.98], "O75": [0.56, 1.47, 2.59], "O76": [7.23, 4.68, 4.86], "O77": [8.72, 1.62, 3.87], "O79": [6.51, 2.16, 5.67], "O80": [9.15, 2.38, 1.45], "O82": [8.68, 9.62, 3.95], "O84": [6.98, 11.36, 1.7], "O85": [4.19, 3.27, 4.33], "O86": [10.25, 5.43, 0.88], "O87": [3.26, 2.2, 6.49], "O88": [7.59, 3.85, 7.54], "O89": [9.67, 10.72, 1.79], "O90": [5.03, 8.86, 0.2], "O91": [1.3, 3.5, 7.08], "O92": [2.86, 5.39, 4.27], "O95": [1.54, 3.17, 4.43], "O97": [0.22, 10.37, 10.05], "O98": [7.99, 8.0, 5.88], "O102": [1.91, 0.87, 0.47], "O103": [1.56, 4.22, 2.06], "O104": [7.03, 6.92, 10.02], "O105": [3.09, 5.32, 7.81], "O106": [7.34, 9.46, 9.85], "O107": [9.65, 1.72, 9.42], "O108": [1.4, 0.87, 7.73], "O110": [4.45, 4.37, 1.92], "O111": [4.96, 4.49, 6.58], "Ba112": [5.3, 5.78, 3.85]}}, {"charge": "−1", "unpaired_electrons": 0, "lowest_of_the_charges_tried_at_fermi_levels": "above 1.13 eV", "formation_energy_in_r2scan_ev": 5.19, "correction_included_in_hse06_ev": -0.05, "bonds_of_the_added_Ba": "O at 2.36, O at 2.48, O at 2.49, O at 2.55, O at 2.58, O at 2.73, O at 2.90, O at 3.06, O at 3.08, O at 3.11 Å", "unpaired_electrons_tried_in_either_method": [0], "starts": {"HSE06": 2, "r²SCAN": 8}, "largest_force_ev_per_angstrom": 0.024, "relaxed_positions_of_atoms_that_moved_over_0.15_angstrom": {"Al1": [6.2, 1.15, 0.14], "Al3": [8.27, 2.61, 8.69], "Al5": [5.03, 7.95, 1.77], "Al6": [6.64, 3.76, 6.14], "Al8": [5.11, 2.47, 2.44], "Al9": [3.34, 6.15, 10.35], "Al10": [5.61, 10.5, 3.06], "Al11": [7.6, 8.41, 3.77], "Al13": [8.07, 1.13, 5.6], "Al14": [9.1, 6.05, 2.01], "Al17": [1.2, 5.81, 1.13], "Al20": [8.79, 5.56, 4.7], "Al21": [10.86, 4.83, 6.46], "Al22": [3.16, 4.28, 3.17], "Al23": [3.82, 8.56, 4.8], "Al24": [6.12, 7.94, 6.64], "Al25": [5.04, 5.56, 8.09], "Al27": [0.92, 7.68, 5.61], "Hf29": [9.19, 9.31, 6.06], "Hf31": [10.29, 0.46, 7.79], "Hf35": [3.03, 4.96, 5.92], "Hf36": [6.14, 4.77, 0.45], "Hf38": [4.9, 0.8, 5.52], "Hf41": [8.02, 5.6, 8.51], "O42": [1.19, 5.95, 5.76], "O44": [7.2, 1.39, 9.51], "O45": [4.68, 7.47, 5.85], "O46": [9.33, 5.75, 6.33], "O48": [5.51, 1.19, 3.53], "O49": [2.25, 8.67, 5.4], "O50": [6.11, 4.69, 9.21], "O51": [7.35, 10.55, 6.21], "O52": [8.58, 4.05, 9.78], "O54": [8.43, 1.38, 7.34], "O55": [5.6, 6.38, 1.49], "O57": [10.0, 11.13, 5.97], "O58": [9.84, 4.91, 3.4], "O60": [-0.45, 8.22, 4.61], "O63": [6.54, 6.42, 7.42], "O64": [3.35, 2.29, 2.17], "O69": [4.99, 9.92, 4.76], "O70": [2.92, 0.65, 4.6], "O76": [7.51, 4.42, 4.79], "O78": [2.53, 2.86, 9.26], "O79": [6.49, 2.08, 5.73], "O84": [6.92, 11.18, 1.82], "O85": [4.91, 4.05, 3.0], "O86": [10.3, 5.47, 0.83], "O87": [3.57, 2.02, 6.54], "O88": [7.77, 3.82, 7.47], "O90": [4.98, 8.79, 0.24], "O92": [3.3, 5.75, 4.16], "O96": [9.05, 9.83, 8.05], "O98": [7.49, 8.11, 5.51], "O99": [4.61, 6.9, 9.37], "O103": [1.84, 4.41, 2.05], "O104": [7.11, 6.85, 10.14], "O105": [3.24, 5.35, 8.02], "O108": [1.39, 0.9, 7.34], "O110": [4.1, 4.37, 0.25], "O111": [5.08, 4.57, 6.44], "Ba112": [5.76, 6.01, 4.01]}}]}